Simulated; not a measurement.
{"formula": "Cu2ZnSiSe2S2", "space_group": "Fmm2", "property": "Raman spectrum", "method": {"name": "harmonic modes at Γ, from force constants, Born charges and Raman tensors by perturbation theory in r²SCAN, with Placzek's formula for a powder's areas at 532 nm and 300 K, off resonance", "program": "The DFT code, with our own scripts for the modes, their symmetries and their areas", "known_error": "In our tests on 40 insulators, half of 110 measured Raman lines were met within 1.4%, and nine in ten within 7%; the line of largest area was the one that is measured strongest in 8 of 10 crystals (whose spectra we took from memory), and no efficiency was set against a measured one."}, "notes": ["Strongest means of largest area. Widths aren't calculated, and a narrow line may stand taller.", "Only a few kinds of bond are examined in naming a mode's motion, so it may also stretch others.", "Copper's filled 3d levels lie too high in r²SCAN, which often makes the gap far too narrow, so the electrons' response may be several times too large.", "Stability away from Γ wasn't calculated.", "The remaining notes are on the crystal's structure and ground state.", "r²SCAN puts Cu's and Ag's filled d levels too high, so such a compound's gap is typically 0.6 to 1.1 eV too narrow, and can close."], "caution": "Some of these results are doubtful; see the notes after them.", "values": {"lines_allowed_by_symmetry": 21, "strongest_line_cm-1": 281, "strongest_line_percent_of_area": 32, "strongest_line_efficiency_1e-9_per_cm_per_sr": 2400, "total_efficiency_1e-9_per_cm_per_sr": 7400, "lines": [{"frequency_cm-1": 72, "symmetry": "B2", "area_percent_of_strongest": 2, "kinetic_energy_and_motion": "Cu 46%, Zn 24%, Se 23%"}, {"frequency_cm-1": 74, "symmetry": "B1", "area_percent_of_strongest": "<1", "kinetic_energy_and_motion": "Zn 47%, Cu 26%"}, {"frequency_cm-1": 82, "symmetry": "A2", "area_percent_of_strongest": 6, "kinetic_energy_and_motion": "Cu 80%, Se 16%"}, {"frequency_cm-1": 105, "symmetry": "B2", "area_percent_of_strongest": 2, "kinetic_energy_and_motion": "Cu 69%, Se 23%"}, {"frequency_cm-1": 110, "symmetry": "A1", "area_percent_of_strongest": 2, "kinetic_energy_and_motion": "Zn 58%, Se 22%"}, {"frequency_cm-1": 118, "symmetry": "B1", "area_percent_of_strongest": "<1", "kinetic_energy_and_motion": "Cu 82%"}, {"frequency_cm-1": 166, "symmetry": "A1", "area_percent_of_strongest": 9, "kinetic_energy_and_motion": "Cu 64%, Se 28%"}, {"frequency_cm-1": 169, "symmetry": "B2", "area_percent_of_strongest": 9, "kinetic_energy_and_motion": "Se 40%, Cu 32%, Zn 23%"}, {"frequency_cm-1": 174, "symmetry": "B1", "area_percent_of_strongest": 14, "kinetic_energy_and_motion": "Cu 45%, Se 34%"}, {"frequency_cm-1": 197, "symmetry": "A2", "area_percent_of_strongest": 2, "kinetic_energy_and_motion": "Se 82%"}, {"frequency_cm-1": 208, "symmetry": "B2", "area_percent_of_strongest": 8, "kinetic_energy_and_motion": "Se 58%, Zn 37%"}, {"frequency_cm-1": 213, "symmetry": "B1", "area_percent_of_strongest": 22, "kinetic_energy_and_motion": "S 33%, Se 21%, Si 18%"}, {"frequency_cm-1": 213, "symmetry": "A1", "area_percent_of_strongest": 7, "kinetic_energy_and_motion": "Se 77%, Zn 19%"}, {"frequency_cm-1": 278, "symmetry": "B1", "area_percent_of_strongest": 20, "kinetic_energy_and_motion": "S 83%"}, {"frequency_cm-1": 281, "symmetry": "A1", "area_percent_of_strongest": 100, "kinetic_energy_and_motion": "S 64%, Se 28%"}, {"frequency_cm-1": 281, "symmetry": "B2", "area_percent_of_strongest": 56, "kinetic_energy_and_motion": "S 76%, Cu 19%; stretches Cu–S"}, {"frequency_cm-1": 313, "symmetry": "A1", "area_percent_of_strongest": 43, "kinetic_energy_and_motion": "S 79%"}, {"frequency_cm-1": 316, "symmetry": "A2", "area_percent_of_strongest": 7, "kinetic_energy_and_motion": "S 92%; stretches Cu–S"}, {"frequency_cm-1": 395, "symmetry": "B2", "area_percent_of_strongest": "<1", "kinetic_energy_and_motion": "Si 84%"}, {"frequency_cm-1": 454, "symmetry": "B1", "area_percent_of_strongest": 2, "kinetic_energy_and_motion": "Si 60%, S 40%; stretches Si–S"}, {"frequency_cm-1": 458, "symmetry": "A1", "area_percent_of_strongest": 4, "kinetic_energy_and_motion": "Si 65%, S 31%; stretches Si–S"}], "optical_modes_by_where_symmetry_allows_them": {"Raman": "3A2", "Raman and infrared": "6A1 + 6B1 + 6B2"}, "mean_electronic_permittivity": 7.46}, "structure": {"cell": {"a": 7.535, "b": 7.652, "c": 10.792}, "sites": [["Cu", "8b", 0.25, 0.25, 0], ["Zn", "4a", 0, 0, 0.2303], ["Si", "4a", 0, 0, 0.7315], ["Se", "8c", 0, 0.2376, 0.8604], ["S", "8d", 0.232, 0, 0.6124]], "relaxed_in": "r²SCAN", "starting_structure": "a calculated one from the Open Quantum Materials Database"}, "ground_state": {"method": "r²SCAN", "program": "dft", "energy_above_hull_meV_per_atom": 14, "magnetic_order": "none"}, "notes_on_the_results": {"notes": ["A spectrum might not resolve the strongest and the line at 281.2 cm⁻¹. As one line, they would have an efficiency of 3704 × 10⁻⁹ per cm and steradian, but only vibrations that symmetry makes equal count as one line here.", "In the vibration at 281 cm⁻¹, with the largest move of an atom taken as 0.1 Å, the first-order changes of length include +0.02 Å for Si–S (2.17 Å long), −0.06 Å for Cu–S (2.27 Å long), +0.07 Å for Si–Se (2.29 Å long), +0.07 Å for Zn–S (2.39 Å long) and −0.02 Å for Cu–Se (2.41 Å long).", "With a least direct gap of only 1.21 eV in r²SCAN, the Raman strengths are rough, and in our test a gap of 1.2 eV gave ZnO the wrong strongest line. They grow fast as a gap narrows, so any error in the gap shows in them, and a laser of 2.33 eV that is near the real gap, or above it, gives other strengths, by resonance.", "Polar modes are given at their transverse frequencies, with only the Raman area that is scattered within about 15 cm⁻¹ of those. Their longitudinal and oblique waves scatter at other frequencies, up to 483 cm⁻¹, and are left out of the lines, the total and the shares."]}, "run_times": {"this_property": ["r²SCAN DFPT Γ-point phonons, permittivity and Born charges with their ground state (8 atoms, 128 k-points, 432-point k-mesh for the density and further k-points of its own for the field's response): 73 s on 16 vCPUs (AMD EPYC).", "r²SCAN DFPT Raman tensors and χ⁽²⁾ with their ground state (8 atoms, 5×5×5 k-mesh, 9×9×9 k-mesh for the density and further k-points of its own for the field's response): 7.2 min on 16 vCPUs (AMD EPYC).", "Together these used 2.2 vCPU-hours."]}}